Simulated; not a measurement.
{"formula": "LiSnI4", "space_group": "C2/m", "property": "relaxed structure and formation energy", "method": {"name": "r²SCAN+rVV10", "program": "dft", "known_error": "On layered crystals in our tests, it missed measured formation enthalpies by 0.08 eV per atom and volumes by 1.9% on average. Its competing phases and elements may have used any of our builds. Put on one zero, their energies agreed within 0.13 meV per atom in nine of ten, but about one magnetic run in fifty ended in another state."}, "notes": ["A learned potential took the relaxation's first steps, and DFT finished it. No distortion of lower symmetry was looked for, except any that an order of spins or orbitals brings, so the crystal may be unstable against one.", "The values with spin–orbit coupling rest on a further run, with no atom moved. All the others leave it out.", "The hull is built from a list of measured and predicted phases of these elements, in the same method. Most of those were relaxed by a learned potential and then loosely by DFT, which in a few left the potential's cell as it was.", "The states at the Fermi level are averaged over about 0.1 eV.", "A label such as I1 counts that element's sites, in the structure's order.", "The formation energy is relative to bcc Li, grey Sn and solid I₂.", "Our list of phases has no other structure of this formula, so none was compared."], "caution": "Some of these results are doubtful; see the notes after them.", "values": {"formation_energy_eV_per_atom": -0.719, "energy_above_hull_meV_per_atom": 35, "cohesive_energy_eV_per_atom": 2.54, "band_gap_eV": 0.0, "states_at_fermi_level_per_eV_per_atom": 0.64, "unenhanced_sommerfeld_coefficient_mJ_per_K2_per_mol_of_atoms": 1.5, "density_g_per_cm3": 4.97, "volume_Å3_per_atom": 35.27, "magnetic_order": "none", "formation_energy_with_spin_orbit_eV_per_atom": -0.71, "band_gap_with_spin_orbit_eV": 0.0, "states_at_fermi_level_with_spin_orbit_per_eV_per_atom": 0.63, "dimensions_of_bonding": 2, "is_polar": false, "nearest_neighbours_Å": {"Li–I": 2.94, "Sn–I": 2.96}, "neighbours": {"Li": "6 I (4 at 2.94 and 2 at 3.01 Å) [LiI₆ octahedron]", "Sn": "6 I (2 at 2.96 and 4 at 3.05 Å) [SnI₆ octahedron, angles 87 to 93°]", "I1": "1 Li at 3.01 Å and 2 Sn at 3.05 Å", "I2": "2 Li at 2.94 Å and 1 Sn at 2.96 Å"}, "lowest_mixture_of_other_formulas": [{"formula": "SnI4", "space_group": "Pa-3", "share_of_atoms": 0.417, "formation_energy_eV_per_atom": -0.404, "structure_is_from": "the Materials Project"}, {"formula": "LiI", "space_group": "Fm-3m", "share_of_atoms": 0.333, "formation_energy_eV_per_atom": -1.365, "structure_is_from": "the Materials Project"}, {"formula": "SnI2", "space_group": "P3m1", "share_of_atoms": 0.25, "formation_energy_eV_per_atom": -0.523, "structure_is_by_analogy": true}], "energy_above_that_mixture_meV_per_atom": 35}, "structure": {"cell": {"a": 15.563, "b": 4.191, "c": 7.321, "beta": 117.55}, "sites": [["Li", "2a", 0, 0, 0], ["Sn", "2d", 0, 0.5, 0.5], ["I", "4i", 0.1316, 0, 0.8022], ["I", "4i", 0.3792, 0, 0.7148]], "relaxed_in": "r²SCAN+rVV10", "before_relaxation": {"source": "a calculated one from the Alexandria database", "space_group": "C2/m", "cell": {"a": 16.841, "b": 4.305, "c": 7.376, "beta": 114.81}, "sites": [["Li", "2a", 0, 0, 0], ["Sn", "2d", 0, 0.5, 0.5], ["I", "4i", 0.1175, 0, 0.7893], ["I", "4i", 0.3901, 0, 0.7296]]}}, "notes_on_the_results": {"notes": ["Through its 6 I, Li shares edges with 2 Li and 4 Sn. Through its 6 I, Sn shares edges with 4 Li and 2 Sn.", "The strongest bonds, judged by their lengths, form layers, and the shortest contact between those is I–I at 4.06 Å.", "No lower state came from starting with parallel or opposed spins. The first, coarse run had moments, which died in the relaxation.", "In our runs, under 1% of the halogen-rich crystals that began from a measured structure were metals without moments. So the real crystal may distort, split its valences or take moments, and have a gap, though HSE06 seldom opened one in such a metal's own structure."]}, "run_times": {"relaxation_and_ground_state": ["The learned potential PET-MAD, first guess at the structure, which DFT may not use (6 atoms): 17 s on 4 vCPUs (AMD EPYC).", "r²SCAN+rVV10 single point, 4 runs (6 atoms): from 8 s (96 k-points, light settings) to 15 s (48 k-points, spin-polarised) on 4 vCPUs (Intel Xeon), summing to 48 s.", "r²SCAN+rVV10 single point, 4 runs (12 atoms, 48 k-points, spin-polarised, light settings): 5 to 18 s each on 16 vCPUs, summing to 45 s.", "r²SCAN+rVV10 relaxation, 3 runs (6 atoms): from 27 s to 37 s (both of those: 200 k-points, spin-polarised, 8 steps) on 16 vCPUs (Intel Xeon), summing to 96 s.", "r²SCAN+rVV10 single point with band energies (6 atoms, 240 k-points, bands at 282 k-points): 7 s on 16 vCPUs (AMD EPYC).", "r²SCAN+rVV10 single point with density of states (6 atoms, 108 k-points, 864-point k-mesh for the density of states): 5 s on 16 vCPUs (AMD EPYC).", "r²SCAN+rVV10+SOC single point with density of states (6 atoms, 108 k-points, 864-point k-mesh for the density of states): 37 s on 16 vCPUs (Intel Xeon).", "Together these used 55 vCPU-minutes."]}}